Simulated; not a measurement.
{"formula": "GdAlCO", "space_group": "R-3m", "property": "refractive index and optical absorption", "method": {"name": "r²SCAN by independent particles, moved to HSE06's gap, without excitons, local fields, phonons or spin–orbit coupling", "program": "dft", "known_error": "We have no test on magnets, and in our tests on 54 other crystals with direct gaps over 1.2 eV, it missed the refractive index measured below the gap by 3% on average."}, "notes": ["The remaining notes are on the crystal's structure and ground state.", "r²SCAN can choose the wrong magnetic order, or give one to a crystal that really has none."], "caution": "Some of these results are doubtful; see the notes after them.", "values": {"refractive_index_at_long_wavelengths": 2.83, "electronic_permittivity": 8.0, "refractive_index_at_589_nm": 3.06, "refractive_index_at_589_nm_by_polarisation": {"across c": 3.17, "along c": 2.87}, "birefringence_at_long_wavelengths": 0.277, "birefringence_at_589_nm": 0.299, "abbe_number": null, "onset_of_direct_absorption_at_1_per_μm_eV": 1.33, "onset_above_band_gap_eV": 0.55, "onset_of_direct_absorption_at_10_per_μm_eV": 1.85, "direct_absorption_at_589_nm_per_μm": 16, "efficiency_of_an_ideal_solar_cell_0.5_μm_thick_by_direct_absorption_percent": 14.9}, "structure": {"cell": {"a": 3.502, "c": 31.165}, "sites": [["Gd", "3a", 0, 0, 0], ["Gd", "3b", 0, 0, 0.5], ["Al", "6c", 0, 0, 0.2407], ["C", "6c", 0, 0, 0.1143], ["O", "6c", 0, 0, 0.2988]], "relaxed_in": "r²SCAN", "starting_structure": "a calculated one from the Open Quantum Materials Database"}, "ground_state": {"method": "r²SCAN", "program": "dft", "energy_above_hull_meV_per_atom": 32, "magnetic_order": "ferrimagnetic"}, "notes_on_the_results": {"notes": ["Every transition is moved up by 0.43 eV, which makes the least direct gap 0.80 eV, as in HSE06. The band gap in HSE06 is 0.77 eV, and without phonons nothing is absorbed between the two.", "The transition across r²SCAN's least direct gap is forbidden or nearly so: its Kane energy 2|p|²/m is under 0.01 eV. The first transition at that point whose mean Kane energy is 1 eV or more lies 0.99 eV higher.", "Direct absorption that is under 1 per μm, but can still matter in a thick piece, begins at the least direct gap of 0.80 eV.", "Up to 8 eV, the mean ε₂, smoothed by 0.1 eV, has 5 peaks, of which the lowest in energy and the most prominent are 4.8 at 2.0 eV, 6.0 at 3.2 eV, 5.4 at 5.0 eV and 7.5 at 7.7 eV.", "Light of 589 nm lies above the direct gap, so the index there is the real part of a complex one, which we haven't tested and which can change fast with the wavelength. The mean index doesn't rise from 656 nm to 486, where it is 3.49 and 3.19, so it has no Abbe number.", "Sunlight (AM1.5G) offers 56.2 mA/cm² above the band gap of 0.77 eV, of which a film 500 nm thick on a mirror, with no reflection at its front, absorbs 33.9. With only the radiative loss of a perfect absorber with that gap, a film's efficiency would be 14.9%. That is as uncertain as the absorption near the edge.", "The shift exceeds the gap that it corrects, so the strength of the absorption near the edge is uncertain. Where that absorption is strong, the index is uncertain too, even at long wavelengths. In a magnet one shift for all transitions is crude, and those within an ion's own shell, which colour many such crystals, are missing. r²SCAN misplaces the f levels of Gd, so the transitions from or to them are unreliable.", "The onsets share the error of HSE06's gap. In our tests on 27 semiconductors to which it gave under 1 eV, HSE06 missed the measured gap by 0.2 eV on average.", "The remaining notes are on the crystal's structure and ground state.", "In r²SCAN, a gap as narrow as this crystal's is often half the real one, or less."]}, "run_times": {"this_property": ["HSE06 single point with band energies, 2 runs (32 atoms, 18 k-points, bands at 3 k-points, spin-polarised): 76 s to 4.0 min each on 16 vCPUs.", "PBEsol+U single point, 2 runs (32 atoms, 8 k-points, spin-polarised): 26 to 40 s each on 4 vCPUs (Intel Xeon).", "PBEsol+U search for the lowest filling of the orbitals (32 atoms, 8 k-points, spin-polarised, light settings): 2.5 min on 4 vCPUs (Intel Xeon).", "r²SCAN single point with independent-particle optics (32 atoms, 90 k-points, 45-point k-mesh for the optics, 329 bands, k·p interpolation between the k-points, spin-polarised): 5.5 min on 16 vCPUs (Intel Xeon).", "r²SCAN single point with independent-particle optics (32 atoms, 90 k-points, 1 k-point for the optics, 133 empty bands, spin-polarised): 6.2 min on 16 vCPUs (Intel Xeon).", "Together these used 4.8 vCPU-hours."]}}